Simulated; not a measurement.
{"formula": "BeZnSi2As4", "space_group": "I-4", "property": "point defect", "of": {"defect": "Li on Be's site"}, "method": {"name": "HSE06 supercell at one k-point, with the atoms held where r²SCAN left them after a search in PBEsol, and corrected for its size", "program": "VASP 6.6.1, with our DFT code for the band gap and the permittivities, and pydefect 0.10.1 for the correction", "known_error": "Only two deep acceptors' levels were checked, which were 0.06 and 0.13 eV deeper than measured."}, "notes": ["Charges from +1 to −1 were calculated, in a supercell of 48 atoms whose images lie 10.2 Å apart. There, at one mean-value k-point, away from Γ, VASP relaxed eight defect structures with PBEsol, and then, with r²SCAN, the best at each charge that the defect held. A relaxation stops, often at its first step in the second functional, once it is predicted to gain under 4 meV more in the first or 8 meV in the second, and that gain is counted. One that runs out of steps may have up to 50 meV left. The size correction (after Kumagai and Oba) uses a static permittivity of 11.5 to 11.7 by axis.", "Only the nearest neighbours are listed, so longer bonds may be left out.", "A shallow level's depth isn't the hybrid's own, since the model takes its mass and permittivity from the study in r²SCAN.", "The remaining notes are on the crystal's structure and ground state.", "The gap in r²SCAN is typically 20 to 30% too narrow, by our tests."], "caution": "Some of these results are doubtful; see the notes after them.", "values": {"host_band_gap_eV": 1.76, "stable_charges": [0, -1], "transition_levels": [{"charges": "0/-1", "above_valence_band_eV": 0.05, "below_conduction_band_eV": 1.71, "kind": "shallow acceptor"}]}, "structure": {"cell": {"a": 5.464, "c": 10.814}, "sites": [["Be", "2a", 0, 0, 0], ["Zn", "2c", 0, 0.5, 0.25], ["Si", "2b", 0, 0, 0.5], ["Si", "2d", 0, 0.5, 0.75], ["As", "8g", 0.2374, 0.248, 0.8802]], "relaxed_in": "r²SCAN", "starting_structure": "a calculated one from the Open Quantum Materials Database"}, "ground_state": {"method": "r²SCAN", "program": "our DFT code", "energy_above_hull_meV_per_atom": 10, "magnetic_order": "none"}, "notes_on_the_results": {"notes": ["VASP then ran HSE06 on two of the defect's structures and on the perfect cell, with the atoms held. Those are the states that were stable in r²SCAN or might become so, and the hybrid hasn't tested any other charge. The valence-band top is the perfect cell's highest level, moved by r²SCAN's step from its k-point to the true top, and the gap of 1.8 eV is HSE06's by our DFT code.", "As the Fermi level rises through the gap, the defect's charge goes from 0 to −1. (0/−1) is shallow: no deeper state of its hole was found, and a hydrogen-like model with a calculated band mass of 0.5 free-electron masses binds it by roughly 0.05 eV. No positive state was found to be stable in the gap.", "Counting from the valence-band top, the study from r²SCAN's energies, in the same gap, has (0/−1) shallow, about 0.05 eV from the valence-band top by a hydrogen-like model.", "At a charge of −1, it has 4 As at 2.40 Å, where Be had 4 As at 2.28 Å.", "In HSE06 some of the charge is in a band at a charge of 0, so that state is left out.", "These further numbers aren't settled. A state at a charge of 0 isn't counted, since some of the charge is in a band. If it is counted, then by HSE06's own states, at 0 and −1, (0/−1) lies 0.22 eV above the valence-band top. The energy of so spread a hole depends on the cell. At its one k-point, the perfect crystal's highest filled level lies 0.17 eV below the valence-band top, and the hole gains up to 0.14 eV by exchange with itself."]}, "run_times": {"this_property": ["Our DFT code, r²SCAN single point (8 atoms, 75 k-points): 8 s on 4 vCPUs (AMD EPYC).", "Our DFT code, HSE06 single point with band energies (8 atoms, 5×5×5 k-mesh, bands at 4 k-points): 80 s on 16 vCPUs (AMD EPYC).", "Our DFT code, r²SCAN single point with band energies (8 atoms, 128 k-points, bands at 4 k-points): 11 s on 4 vCPUs (AMD EPYC).", "Our DFT code, r²SCAN DFPT Γ-point phonons, permittivity and Born charges with their ground state (8 atoms, 128 k-points, 432-point k-mesh for the density and further k-points of its own for the field's response): 55 s on 16 vCPUs (AMD EPYC).", "pydefect, finite-size charge corrections, 8 runs: 2 to 3 s each on 4 vCPUs (AMD EPYC), summing to 23 s.", "Its runs, timed or not, include those on the perfect crystal, and the semilocal search for the defect's structures."]}}